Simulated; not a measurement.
{"formula": "BaFeSi4O10", "space_group": "P4/ncc", "property": "relaxed structure and ground state", "method": {"name": "r²SCAN", "program": "VASP 6.6.1", "in_general": "The crystal is relaxed with density functional theory in VASP, a plane-wave PAW code, using r²SCAN, a meta-GGA functional, with spin. DFT starts from a learned potential's guess (PET-MAD or PET-OMat) where that lies near the starting structure, and from the starting structure too where the guess goes far. A few collinear magnetic orders are tried wherever a moment survives, and the relaxation keeps the starting symmetry unless such an order lowers it. All this is at 0 K, for perfectly ordered crystals, without zero-point energy, spin–orbit coupling, a Hubbard U or long-range dispersion forces. VASP gives the energies, forces and stresses, and our own optimiser moves the atoms and the cell, with the stress corrected for the finite cutoff."}, "values": {"volume_Å3_per_atom": 14.38, "density_g_per_cm3": 3.36, "formation_energy_eV_per_atom": -2.885, "cohesive_energy_eV_per_atom": 6.22, "band_gap_eV": 2.13, "least_direct_gap_eV": 2.13, "magnetic_order": "antiferromagnetic", "net_spin_moment_μB_per_formula_unit": 0.0, "largest_atomic_spin_moment_μB": 3.42}, "structure": {"origin_choice": 2, "cell": {"a": 7.527, "c": 16.245}, "sites": [["Ba", "4b", 0.75, 0.25, 0], ["Fe", "4c", 0.25, 0.25, 0.0924], ["Si", "16g", 0.0168, 0.0662, 0.3453], ["O", "8f", 0.5293, 0.4707, 0.25], ["O", "16g", 0.0025, 0.2203, 0.8629], ["O", "16g", 0.0246, 0.1146, 0.0908]], "relaxed_in": "r²SCAN", "starting_structure": "a measured one from the Crystallography Open Database", "before_relaxation": {"space_group": "P4/ncc", "origin_choice": 2, "cell": {"a": 7.516, "c": 16.077}, "sites": [["Ba", "4b", 0.75, 0.25, 0], ["Fe", "4c", 0.25, 0.25, 0.092], ["Si", "16g", 0.0191, 0.0646, 0.3452], ["O", "8f", 0.5258, 0.4742, 0.25], ["O", "16g", 0.0025, 0.2223, 0.8623], ["O", "16g", 0.0254, 0.1085, 0.09]]}}, "measured": ["Measured at an unlisted temperature: a = 7.516 Å and c = 16.077 Å (Hazen and Burnham, American Mineralogist 59, 1166, 1974; COD 9000418). The relaxed volume is 1.3% larger. In the measured cell, the relaxed fractional coordinates put every atom within 0.05 Å of its measured place."], "notes_on_the_results": {"notes": ["Relaxed BaFeSi₄O₁₀: space group P4/ncc, 64 atoms in the primitive cell, 14.38 Å³ per atom, 3.36 g/cm³", "Neighbours: Ba has 8 O (4 at 2.74 and 4 at 2.94 Å) [4 more O at 3.55 Å]. Fe has 4 O at 1.98 Å [FeO₄ square]. Si has 4 O at 1.59 to 1.64 Å [SiO₄ tetrahedron, angles 105 to 115°]. O1 has 2 Si at 1.61 Å (176° apart). O2 has 2 Si at 1.63 and 1.64 Å (151° apart) and 1 Ba at 2.94 Å. O3 has 1 Si at 1.59 Å, 1 Fe at 1.98 Å (Si–O–Fe 133°) and 1 Ba at 2.74 Å. The shortest Si–Si distance is 3.16 Å, Fe–Si 3.28 Å and Ba–Si 3.50 Å.", "Formation energy: −2.885 eV per atom, from bcc Ba (space group Im-3m), ferromagnetic bcc Fe (space group Im-3m), Si (space group Fd-3m) and O₂ molecules.", "Magnetism: undecided, since the lowest states are too close to rank with confidence. One has a net moment of 4.0 μB per formula unit, and the results here are for another, which is antiferromagnetic, with no net moment. Spins are parallel out to 6.11 Å, and opposed in all of the Fe–Fe pairs at 7.39 Å and in none at 7.53 Å. The spins form (001) layers 3.0 to 5.1 Å apart, two up and two down. The moments within atomic spheres, whose radii are about 0.4 of each atom's shortest bond and so grow with it, are Fe ±3.42, O3 ±0.05 μB. With these spins parallel, the net moment is 4.00 μB per formula unit, which counts the spin outside the spheres too. A doubled cell would be over our limit of 80 atoms, so spins that are one cell apart were parallel in every start.", "This is the lowest state found from five collinear starts. On the structure relaxed from parallel spins, rougher runs with fewer k-points give the states these energies in meV per Fe, by the share of Fe–Fe pairs that are opposed: this order (none at 6.11 Å and all at 7.39 Å), −0.2; parallel, 0; all at 6.11 Å and all at 7.39 Å, +0.1; all at 6.11 Å and none at 7.39 Å, +0.2. With the full k-points, and relaxed only where that promised a gain, this state lies 0.1 meV per Fe below parallel spins. Relaxing this order promised next to no gain, so its structure is the one to which the parallel start relaxed. The list leaves out the state without moments, which lies at +2976.", "Band gap (r²SCAN): 2.13 eV, direct, at a point near k = (0.38, 0.21, 0.25). The valence bands are as high at M, to within 0.01 eV. The conduction bands are as low at X, to within 0.01 eV. Here k is in the reciprocal axes of the conventional cell."]}, "run_times": {"this_calculation": ["The learned potential PET-OMat, first guess at the structure, which DFT may not use (64 atoms): 10 s on 4 vCPUs (AMD EPYC).", "VASP, r²SCAN single point, 7 runs (64 atoms, spin-polarised): from 13 min (8 k-points, light settings) to 91 min (32 k-points) on 16 vCPUs, summing to 4.6 h.", "VASP, r²SCAN single point (64 atoms, 8 k-points, light settings): 20 min on 4 vCPUs (Intel Xeon).", "The learned potential PET-OMat, finite-difference Hessian to precondition DFT's relaxation (64 atoms): 13 s on 4 vCPUs (AMD EPYC).", "VASP, r²SCAN relaxation (64 atoms, 8 k-points, spin-polarised, 3 steps): 93 min on 16 vCPUs (AMD EPYC).", "VASP, r²SCAN single point with band energies (64 atoms, 32 k-points, bands at 57 k-points, spin-polarised): 4.4 h on 32 vCPUs (AMD EPYC).", "Together these used 240 vCPU-hours."]}}